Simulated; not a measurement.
{"material": "amorphous SiO₂/largely crystalline HfO₂ with an oxide layer of 75% Mg and 25% Ca", "family": "dipole layers between amorphous silica and largely crystalline hafnia", "design": {"dopant": "Mg", "codopant": "Ca", "share": 25}, "added_cations_1e14_per_cm2": {"Ca": 1.81, "Mg": 5.44}, "method": "Learned potentials made this structure. NEP89 quenched the two films, and PET-MAD relaxed them, and then, with every mass set to 25 u, melted the middle of the stack at 5000 K, held it at 3200 K for 4.5 ps, cooled it to 1400 K in 9 ps and then to 100 K, and relaxed it. r²SCAN at 500 eV (PAW, Γ point, dipole correction) then relaxed it for up to 12 steps, towards 0.12 eV/Å. Atoms tagged 0 stayed where the potentials put them, and those tagged 2 moved as one body. The undoped stacks' and crystalline oxides' values were calculated beforehand in the DFT code, with the same PAW files. A threshold shift is the vacuum step of a blank, which is the same stack with a layer of HfO₂, less this stack's.", "check_against_measurements": "This method missed its check: for six elements, differences between mean shifts were 0.32 V off, where 0.25 was allowed and predicting no change gives 0.44. That supports a large change's direction, and not its size. The other quantities are unchecked. No measured shift was compared for Ca.", "limits": "There is no silicon channel, gate metal or fixed charge, and the layer was put at the interface by hand. The potentials have no explicit long-range electrostatics. PET-MAD's energies favour large dipoles more than r²SCAN's do, so it probably exaggerates differences between layers. The slab's free faces can set its gap. The melt's height is fixed by an assumed volume for each oxide, which the added thickness mostly repeats.", "note": "This is one small glass. Its step scatters from glass to glass by 0.6 to 1.2 V, depending on the layer, so only the mean of many is a prediction. A state's shares are as the DFT code divides it among the atoms, and another division would give other shares.", "zero_of_the_shifts": "The blank only adds HfO₂ to HfO₂, which should shift nothing, yet its vacuum step lies 0.26 ± 0.05 V from that of the stack with no layer, for an unknown cause. So the zero of these shifts is unsure by about that much, and those from the blank were mostly more negative than the measured ones.", "threshold_shift_of_all_cells_V": {"mean": -0.391, "standard_error": 0.074, "cells": 128, "mean_from_the_stack_with_no_layer": -0.126}, "r2SCAN": {"vacuum_step_hafnia_less_silica_eV": -2.578, "slab_gap_eV": 3.467, "highest_filled_state_shares": {"O": 0.95, "Si": 0.05, "Hf": 0.0, "Mg": 0.0, "Ca": 0.0}, "lowest_empty_state_shares": {"O": 0.39, "Si": 0.0, "Hf": 0.61, "Mg": 0.0, "Ca": 0.0}, "threshold_shift_V": 1.209, "largest_force_left_eV_per_angstrom": 0.055, "dopants": {"Ca": {"effective_coordination_number": 5.34, "oxygen_bond_angstrom": 2.377, "share_of_its_oxygens_on_Si": 0.8, "share_of_its_oxygens_on_Hf": 0.2}, "Mg": {"effective_coordination_number": 3.98, "oxygen_bond_angstrom": 2.014, "share_of_its_oxygens_on_Si": 0.44, "share_of_its_oxygens_on_Hf": 0.61}}, "Si_O_Si_bridges": 43, "oxygens_on_one_Si": 11, "O_O_bonds": 0}, "structure_from_the_learned_potentials": {"cell_angstrom": [10.5, 10.5, 28.0], "elements": "O O Si O O O O Si Si O O Si O O O Si O O Si Si Si O O Si O O O Si O O Si Si O O O O O Si Si O O O Si Si O O Si O O Si O O O O O O O O O Si O Si Si O O O O Si Si O O Si Hf O O O Hf Hf O O O Hf O Hf O Hf Hf O O Hf Hf O O O O Hf O O O O Hf Hf O Hf Hf O O O O O O O O O Hf Hf Hf Hf O O O O O Hf O O Hf O O O O Hf O O O Hf Hf O O O Hf O O O Mg O Mg Mg O Ca O O O Mg Mg O O O Ca Mg", "tags": "1000101110101100011011011111001100111011010100010001010111100101000010001122121211112122222221222112121221121122111212221221111111121222112212211111111111111111", "positions_angstrom": [[10.382, 3.196, 12.928], [0.514, 7.755, 7.935], [7.578, 5.099, 5.974], [5.448, 2.96, 7.328], [6.746, 9.011, 10.586], [6.96, 9.418, 5.756], [8.395, 7.347, 11.523], [9.071, 3.281, 11.932], [3.471, 0.037, 9.348], [1.35, 4.02, 5.389], [3.596, 8.528, 12.374], [0.034, 3.964, 6.374], [10.494, 0.587, 11.075], [1.533, 9.496, 15.327], [3.249, 5.728, 5.619], [6.077, 6.374, 8.227], [7.47, 6.648, 5.4], [9.955, 6.194, 9.771], [9.366, 1.166, 10.103], [3.808, 7.034, 6.384], [3.045, 5.09, 10.208], [9.456, 2.781, 10.409], [5.039, 7.69, 5.555], [6.225, 1.918, 12.303], [3.788, 5.961, 13.385], [5.813, 1.329, 10.808], [2.264, 4.258, 11.364], [6.834, 7.484, 10.967], [6.71, 7.757, 7.66], [0.316, 5.029, 7.565], [6.403, 0.023, 9.822], [2.51, 0.278, 14.833], [4.504, 6.445, 7.758], [2.979, 3.756, 7.46], [7.838, 2.365, 12.442], [2.702, 0.057, 10.817], [8.628, 4.828, 11.729], [4.164, 3.02, 8.285], [9.521, 6.137, 11.335], [6.069, 0.541, 13.24], [4.05, 3.232, 5.137], [2.011, 5.859, 9.2], [5.555, 2.891, 5.721], [2.374, 9.598, 12.136], [9.461, 0.794, 8.568], [3.743, 1.508, 8.693], [9.966, 0.881, 7.038], [4.87, 9.838, 9.493], [0.534, 10.145, 6.725], [2.902, 4.169, 5.869], [2.411, 9.718, 8.465], [6.421, 6.41, 9.814], [6.595, 4.036, 5.209], [5.423, 3.191, 12.866], [0.008, 2.388, 6.761], [4.105, 0.001, 15.056], [5.886, 7.106, 12.293], [3.821, 6.386, 10.824], [0.987, 8.863, 12.415], [0.559, 6.25, 8.576], [9.084, 4.483, 5.808], [5.736, 0.161, 14.789], [1.488, 8.949, 7.379], [4.168, 4.052, 9.563], [8.576, 0.774, 6.228], [6.12, 1.372, 5.546], [6.996, 5.216, 7.509], [7.029, 0.372, 6.482], [4.216, 7.026, 12.246], [2.605, 8.134, 6.493], [6.599, 0.377, 8.107], [6.583, 7.89, 6.036], [1.464, 2.078, 17.376], [3.215, 9.036, 19.104], [6.469, 5.555, 22.855], [1.55, 0.307, 21.049], [3.819, 3.869, 18.74], [2.661, 9.054, 21.331], [5.158, 2.378, 18.338], [9.327, 3.805, 20.851], [2.839, 7.273, 17.167], [1.446, 5.806, 16.788], [5.898, 0.007, 18.082], [9.351, 3.736, 18.49], [4.027, 2.057, 22.82], [9.707, 9.89, 15.596], [0.074, 0.303, 22.436], [4.08, 0.308, 20.855], [9.275, 2.056, 22.811], [2.664, 2.056, 21.34], [7.911, 5.554, 21.328], [9.274, 5.559, 22.807], [6.47, 9.05, 22.856], [2.777, 2.092, 19.205], [1.218, 2.055, 22.863], [5.325, 0.301, 22.44], [4.077, 3.804, 20.856], [0.35, 0.207, 17.183], [7.994, 0.418, 10.463], [6.796, 3.802, 21.048], [4.141, 7.131, 18.722], [5.324, 7.302, 22.434], [9.248, 8.369, 14.361], [5.325, 3.803, 22.441], [7.912, 2.054, 21.333], [8.197, 7.38, 16.969], [0.021, 5.442, 18.242], [1.547, 3.805, 21.05], [7.655, 3.759, 17.295], [6.22, 1.468, 15.636], [9.324, 7.303, 20.844], [6.797, 0.303, 21.046], [8.135, 5.641, 19.091], [2.838, 5.598, 19.275], [6.866, 1.772, 17.44], [0.072, 3.804, 22.439], [9.486, 7.337, 18.608], [2.661, 5.556, 21.334], [1.216, 5.557, 22.857], [9.328, 0.308, 20.849], [9.609, 0.72, 14.315], [4.075, 7.302, 20.85], [6.469, 2.051, 22.86], [4.17, 0.503, 18.769], [0.111, 2.099, 18.915], [2.466, 3.934, 17.207], [9.543, 0.238, 18.802], [8.242, 9.027, 19.175], [6.553, 5.844, 15.272], [0.313, 7.648, 16.954], [2.823, 0.372, 17.325], [0.072, 7.304, 22.431], [0.329, 9.022, 19.042], [1.544, 7.305, 21.039], [4.027, 9.052, 22.806], [7.911, 9.053, 21.326], [6.872, 5.775, 17.265], [10.353, 3.176, 16.631], [6.795, 7.304, 21.038], [1.218, 9.051, 22.856], [1.715, 9.071, 17.526], [9.276, 9.055, 22.801], [4.025, 5.557, 22.811], [8.119, 1.919, 19.149], [10.407, 2.45, 14.735], [5.835, 7.557, 17.906], [1.784, 5.207, 13.031], [7.001, 9.054, 17.455], [0.235, 6.268, 12.363], [1.582, 2.075, 11.642], [2.41, 0.378, 13.196], [5.12, 5.228, 18.124], [8.363, 0.138, 17.054], [7.474, 7.6, 14.906], [0.5, 7.548, 13.851], [1.215, 5.871, 14.872], [1.785, 1.692, 15.291], [6.535, 9.314, 15.293], [9.201, 9.715, 12.262], [5.502, 4.901, 13.766]]}, "structure_after_r2SCAN": {"cell_angstrom": [10.5, 10.5, 28.0], "elements": "O O Si O O O O Si Si O O Si O O O Si O O Si Si Si O O Si O O O Si O O Si Si O O O O O Si Si O O O Si Si O O Si O O Si O O O O O O O O O Si O Si Si O O O O Si Si O O Si Hf O O O Hf Hf O O O Hf O Hf O Hf Hf O O Hf Hf O O O O Hf O O O O Hf Hf O Hf Hf O O O O O O O O O Hf Hf Hf Hf O O O O O Hf O O Hf O O O O Hf O O O Hf Hf O O O Hf O O O Mg O Mg Mg O Ca O O O Mg Mg O O O Ca Mg", "tags": "1000101110101100011011011111001100111011010100010001010111100101000010001122121211112122222221222112121221121122111212221221111111121222112212211111111111111111", "positions_angstrom": [[10.288, 3.23, 12.783], [0.514, 7.755, 7.935], [7.578, 5.099, 5.974], [5.448, 2.96, 7.328], [6.732, 9.036, 10.58], [6.96, 9.418, 5.756], [8.342, 7.36, 11.479], [8.953, 3.318, 11.832], [3.476, 0.037, 9.322], [1.35, 4.02, 5.389], [3.511, 8.548, 12.342], [0.034, 3.964, 6.374], [10.44, 0.668, 11.048], [1.353, 9.491, 15.158], [3.249, 5.728, 5.619], [6.077, 6.374, 8.227], [7.47, 6.648, 5.4], [9.906, 6.189, 9.721], [9.304, 1.216, 10.07], [3.808, 7.034, 6.384], [3.049, 5.1, 10.18], [9.314, 2.833, 10.308], [5.039, 7.69, 5.555], [6.125, 1.94, 12.181], [3.7, 5.985, 13.339], [5.77, 1.384, 10.673], [2.248, 4.265, 11.318], [6.778, 7.507, 10.945], [6.71, 7.757, 7.66], [0.316, 5.029, 7.565], [6.378, 0.038, 9.779], [2.346, 0.28, 14.708], [4.504, 6.445, 7.758], [2.979, 3.756, 7.46], [7.718, 2.43, 12.383], [2.68, 0.073, 10.767], [8.506, 4.864, 11.656], [4.164, 3.02, 8.285], [9.44, 6.138, 11.265], [5.941, 0.53, 13.057], [4.05, 3.232, 5.137], [2.008, 5.883, 9.199], [5.555, 2.891, 5.721], [2.279, 9.593, 12.036], [9.461, 0.794, 8.568], [3.743, 1.508, 8.693], [9.966, 0.881, 7.038], [4.859, 9.812, 9.467], [0.534, 10.145, 6.725], [2.902, 4.169, 5.869], [2.411, 9.718, 8.465], [6.388, 6.408, 9.82], [6.595, 4.036, 5.209], [5.265, 3.167, 12.751], [0.008, 2.388, 6.761], [3.946, -0.014, 14.879], [5.831, 7.174, 12.291], [3.824, 6.396, 10.798], [0.9, 8.825, 12.25], [0.559, 6.25, 8.576], [9.084, 4.483, 5.808], [5.564, 0.156, 14.586], [1.488, 8.949, 7.379], [4.179, 4.066, 9.552], [8.576, 0.774, 6.228], [6.12, 1.372, 5.546], [6.996, 5.216, 7.509], [7.029, 0.372, 6.482], [4.154, 7.061, 12.222], [2.605, 8.134, 6.493], [6.599, 0.377, 8.107], [6.583, 7.89, 6.036], [1.253, 2.084, 17.177], [3.004, 9.057, 18.878], [6.248, 5.573, 22.607], [1.329, 0.325, 20.801], [3.617, 3.886, 18.491], [2.44, 9.072, 21.083], [4.935, 2.39, 18.093], [9.106, 3.824, 20.603], [2.662, 7.312, 16.938], [1.279, 5.82, 16.648], [5.696, 0.021, 17.869], [9.139, 3.742, 18.25], [3.805, 2.075, 22.572], [9.507, 9.892, 15.396], [-0.147, 0.322, 22.188], [3.859, 0.326, 20.607], [9.054, 2.075, 22.563], [2.443, 2.075, 21.092], [7.69, 5.573, 21.08], [9.052, 5.578, 22.559], [6.249, 9.068, 22.608], [2.562, 2.105, 18.964], [0.996, 2.073, 22.615], [5.104, 0.32, 22.192], [3.856, 3.822, 20.608], [0.146, 0.223, 16.979], [7.953, 0.444, 10.443], [6.575, 3.821, 20.8], [3.947, 7.15, 18.476], [5.103, 7.32, 22.186], [9.098, 8.362, 14.18], [5.104, 3.821, 22.193], [7.691, 2.072, 21.085], [8.004, 7.402, 16.738], [-0.202, 5.444, 18.041], [1.326, 3.823, 20.802], [7.434, 3.773, 17.078], [6.017, 1.48, 15.423], [9.103, 7.322, 20.596], [6.576, 0.322, 20.798], [7.912, 5.666, 18.862], [2.61, 5.62, 19.015], [6.654, 1.797, 17.215], [-0.149, 3.823, 22.191], [9.266, 7.354, 18.371], [2.44, 5.575, 21.086], [0.995, 5.576, 22.609], [9.107, 0.327, 20.601], [9.465, 0.699, 14.105], [3.854, 7.32, 20.602], [6.248, 2.069, 22.612], [3.967, 0.52, 18.523], [-0.102, 2.114, 18.717], [2.264, 3.93, 16.982], [9.32, 0.258, 18.566], [8.018, 9.048, 18.933], [6.403, 5.837, 15.068], [0.123, 7.644, 16.761], [2.629, 0.375, 17.074], [-0.149, 7.322, 22.183], [0.109, 9.047, 18.83], [1.322, 7.323, 20.791], [3.806, 9.071, 22.558], [7.69, 9.072, 21.078], [6.675, 5.802, 17.043], [10.13, 3.162, 16.43], [6.574, 7.322, 20.79], [0.997, 9.07, 22.608], [1.508, 9.077, 17.323], [9.055, 9.074, 22.553], [3.804, 5.576, 22.563], [7.9, 1.933, 18.921], [10.238, 2.441, 14.54], [5.638, 7.579, 17.676], [1.693, 5.209, 12.94], [6.79, 9.074, 17.198], [0.154, 6.252, 12.286], [1.561, 2.096, 11.542], [2.236, 0.375, 13.082], [4.901, 5.255, 17.876], [8.155, 0.178, 16.822], [7.272, 7.6, 14.613], [0.389, 7.558, 13.733], [1.096, 5.867, 14.749], [1.612, 1.706, 15.119], [6.37, 9.318, 15.093], [9.139, 9.676, 12.082], [5.354, 4.86, 13.643]]}, "run_times": ["melt and quench of 2 cells with the learned potential PET-MAD, 64 runs (160 atoms): 2,763 to 6,867 s each on 4 vCPUs (AMD EPYC).", "r²SCAN relaxation, 128 runs (160 atoms): 96 to 1,149 s each on 16 vCPUs (AMD EPYC, Intel Xeon).", "HSE06 single point, 4 runs (160 atoms): 396 to 776 s each on 16 vCPUs (AMD EPYC, Intel Xeon)."]}